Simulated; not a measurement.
{"formula": "FeV2O4", "space_group": "Fd-3m", "property": "relaxed structure and ground state", "method": {"name": "revPBE+D3", "program": "dft", "in_general": "The crystal is relaxed with density functional theory in a plane-wave PAW code, using revPBE+D3, with spin. That is revPBE, a GGA functional, with the D3(BJ) correction for dispersion forces. DFT starts from a learned potential's guess (PET-MAD or PET-OMat) where that lies near the starting structure, and from the starting structure too where the guess goes far. A few collinear magnetic orders are tried wherever a moment survives, and the relaxation keeps the starting symmetry unless such an order lowers it. All this is at 0 K, for perfectly ordered crystals, without zero-point energy, spin–orbit coupling or a Hubbard U.", "caveats": ["The ground state's runs didn't search the filling of the open d or f shell, so a state of lower energy, perhaps with a gap, may have been missed."]}, "caution": "Some of these results are doubtful; see the notes after them.", "structure": {"origin_choice": 2, "cell": {"a": 8.343}, "sites": [["Fe", "8a", 0.125, 0.125, 0.125], ["V", "16d", 0.5, 0.5, 0.5], ["O", "32e", 0.2583, 0.2583, 0.2583]], "relaxed_in": "revPBE+D3", "starting_structure": "a measured one from the Crystallography Open Database", "before_relaxation": {"space_group": "Fd-3m", "origin_choice": 2, "cell": {"a": 8.453}, "sites": [["Fe", "8a", 0.125, 0.125, 0.125], ["V", "16d", 0.5, 0.5, 0.5], ["O", "32e", 0.261, 0.261, 0.261]]}}, "values": {"volume_Å3_per_atom": 10.37, "density_g_per_cm3": 5.07, "formation_energy_eV_per_atom": -1.84, "band_gap_eV": 0.0, "magnetic_order": "ferrimagnetic", "net_spin_moment_μB_per_formula_unit": 0.0, "largest_atomic_spin_moment_μB": 3.1}, "measured": ["Measured at an unlisted temperature: a = 8.453 Å (Reuter et al., Zeitschrift für anorganische und allgemeine Chemie, 1969; COD 9012329). The relaxed volume is 3.9% smaller. In the measured cell, the relaxed fractional coordinates put every atom within 0.04 Å of its measured place."], "notes_on_the_results": {"notes": ["Relaxed FeV₂O₄: space group Fd-3m, 14 atoms in the primitive cell, 10.37 Å³ per atom, 5.07 g/cm³", "Neighbours: Fe has 4 O at 1.93 Å [FeO₄ tetrahedron]. V has 6 O at 2.02 Å [VO₆ octahedron, angles 86 to 94°]. O has 1 Fe at 1.93 Å and 3 V at 2.02 Å. The shortest V–V distance is 2.95 Å, Fe–V 3.46 Å and Fe–Fe 3.61 Å.", "Formation energy: −1.840 eV per atom, from ferromagnetic bcc Fe (space group Im-3m), bcc V (space group Im-3m) and O₂ molecules.", "D3's coefficients for Fe aren't steady in this crystal. As its lengths go from 85% to 102%, their change moves D3's energy by 108 meV per atom, by the program s-dftd3. In our tests of HSE06+D3, crystals in which it moved by over 8 meV per atom typically came out 2% larger in volume than in r²SCAN+rVV10, and others 3% smaller. So this cell and its energy may be false.", "Magnetism: ferrimagnetic, with no net moment. Spins are parallel out to 2.95 Å, and opposed in all of the Fe–V pairs at 3.46 Å and in none of the Fe–Fe pairs at 3.61 Å. The moments within atomic spheres, whose radii are about 0.4 of each atom's shortest bond and so grow with it, are Fe 3.10, V −1.48, O 0.07 μB.", "This is the lowest state found from 20 collinear starts. On the structure relaxed from parallel spins, rougher runs with fewer k-points give the states these energies in meV per Fe or V atom, by the share of pairs that are opposed: this order (none of V–V at 2.96 Å, all of Fe–V at 3.47 Å and none of Fe–Fe at 3.63 Å), −189; half of V–V at 2.96 Å, 3/4 of Fe–V at 3.47 Å and none of Fe–Fe at 3.63 Å, −164; 2/3 of V–V at 2.96 Å, half of Fe–V at 3.47 Å and all of Fe–Fe at 3.63 Å, −146; parallel, 0. With each relaxed and with the full k-points, this state lies 196 meV per Fe or V atom below parallel spins. The list leaves out further states, from −136 up.", "Band gap (revPBE+D3): none, so it is a metal. The density of states at the Fermi level, averaged over about 0.1 eV, is 0.95 per eV per atom. Its spin polarisation is 100%, in favour of the spin of the negative moments. It is a half-metal: the spin of the positive moments has a gap of 1.67 eV, with the Fermi level 1.49 eV above the gap's lower edge."], "on_the_method": {"caveats": ["D3's coefficients for Fe aren't steady in this crystal. As its lengths go from 85% to 102%, their change moves D3's energy by 108 meV per atom, by the program s-dftd3. In our tests of HSE06+D3, crystals in which it moved by over 8 meV per atom typically came out 2% larger in volume than in r²SCAN+rVV10, and others 3% smaller. So this cell and its energy may be false.", "D3's coefficients change steeply with this crystal's size, which may have given it a false cell, energy, modulus or magnetic order."]}}, "run_times": {"this_calculation": ["revPBE+D3 single point, 28 runs: from 5 s (14 atoms, 128 k-points, spin-polarised, light settings) to 34 s (28 atoms, 64 k-points, spin-polarised, light settings) on 4 vCPUs, summing to 4.9 min.", "revPBE+D3 single point, 2 runs (spin-polarised): 9 s (14 atoms, 676 k-points) and 10 s (28 atoms, 64 k-points, light settings) on 16 vCPUs.", "revPBE+D3 relaxation (14 atoms, 6×6×6 k-mesh, spin-polarised, 6 steps): 15 s on 4 vCPUs (AMD EPYC).", "revPBE+D3 relaxation, 3 runs (14 atoms, 7×7×7 k-mesh, spin-polarised): from 5 s (5 steps) to 43 s (10 steps) on 16 vCPUs (AMD EPYC), summing to 58 s.", "revPBE+D3 single point with band energies (14 atoms, 9×9×9 k-mesh, bands at 68 k-points, spin-polarised): 7 s on 16 vCPUs (AMD EPYC).", "revPBE+D3 single point with band energies (14 atoms, 9×9×9 k-mesh, bands at 2 k-points, spin-polarised): 11 s on 4 vCPUs (AMD EPYC).", "s-dftd3, D3 dispersion energies at several volumes (14 atoms): 1 s on 4 vCPUs (Intel Xeon).", "Together these used 44 vCPU-minutes."]}}